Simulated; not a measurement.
{"formula": "Zr2Pd2AlSb", "space_group": "I-42d", "property": "large polarons", "method": {"name": "r²SCAN, by Fröhlich's model and Feynman's solution of it, from the band masses, the Born charges and the vibrations at Γ", "program": "dft", "known_error": "In our tests on six simple semiconductors and halides, the electrons' coupling lay within 20% of the value that follows from measurements in five (listed by Devreese, arXiv:cond-mat/0004497) and was half of it in CuCl (whose measured phonon we took from memory), and holes, edges of d or f bands and compounds of Pb, Bi or Po weren't tested."}, "notes": ["Spin–orbit coupling is left out. Where an edge is made of the levels of Sb, other than s levels, it can change that carrier's mass severalfold, and the other values change with the mass.", "Masses are in electron masses, at the polar phonons' energy from each band edge, and α is the Fröhlich coupling. The model leaves out short-range forces, which can trap a carrier whatever its α.", "Here k is in the reciprocal vectors of the cell that is given.", "The remaining notes are on the crystal's structure and ground state.", "In an intermetallic compound, boride, carbide or silicide of a transition metal, the gap in r²SCAN can be too wide as well as too narrow."], "caution": "Some of these results are doubtful; see the notes after them.", "structure": {"cell": {"a": 6.278, "c": 12.566}, "sites": [["Zr", "8c", 0, 0, 0.2456], ["Pd", "8d", 0.2413, 0.25, 0.125], ["Al", "4a", 0, 0, 0], ["Sb", "4b", 0, 0, 0.5]], "relaxed_in": "r²SCAN", "starting_structure": "a calculated one from the Open Quantum Materials Database"}, "values": {"electron_frohlich_coupling": null, "electron_polaron_binding_meV": null, "electron_polaron_mass_m_e": null, "hole_frohlich_coupling": null, "hole_polaron_binding_meV": null, "hole_polaron_mass_m_e": null, "mean_longitudinal_polar_phonon_meV": 27}, "ground_state": {"method": "r²SCAN", "program": "dft", "energy_above_hull_meV_per_atom": 18, "magnetic_order": "none"}, "notes_on_the_results": {"notes": ["ε∞ is 19.05 and ε₀ is 23.3, and 1/ε∞ − 1/ε₀, as a mean over directions, is 0.00954. The longitudinal polar modes that screen most lie at about 26 meV.", "Electrons, at Γ: the conductivity mass is 0.63, and α uses ⟨√m⟩² = 0.67. Summed over the polar modes, α is 0.18, and with a mean phonon of 27 meV the length √(ħ/2mω) is 14.5 Å. The polaron is bound by 4.8 meV, and its mass is 0.65. None of these numbers for the electrons counts as a value, since in r²SCAN another valley at a point near k = (0.11, 0, 1), or a flat stretch of the band, lies within 0.05 eV of their edge, and the model leaves that out.", "Holes, at the zone-boundary point k = (0, 0, 1): the conductivity mass is 0.84, and α uses ⟨√m⟩² = 1.0, over 2 bands. Summed over the polar modes, α is 0.22, and with a mean phonon of 27 meV the length √(ħ/2mω) is 11.6 Å. The polaron is bound by 5.9 meV, and its mass is 0.88. With the band's anisotropy, the coupling is taken to add to the polaron's mass as α = 0.27 would in a round band. By direction and band, the masses run from about 0.28 to 6.3 or more, so one mass stands for them only roughly. None of these numbers for the holes counts as a value, since in r²SCAN another valley at a point near k = (0.13, 0, 0.28), or a flat stretch of the band, lies within 0.05 eV of their edge, and the model leaves that out.", "With so narrow a calculated gap, ε∞ and a light band's mass can be far off, and the polarons' values with them."]}, "run_times": {"this_property": ["r²SCAN DFPT Γ-point phonons, permittivity and Born charges with their ground state (12 atoms, 147 k-points, further k-points of its own for the field's response): 2.1 min on 16 vCPUs (Intel Xeon).", "r²SCAN single point with band energies, 6 runs (12 atoms, 5×5×5 k-mesh): from 22 s (bands at 10 k-points) to 41 s (bands at 49 k-points) on 4 vCPUs (Intel Xeon), summing to 3.3 min.", "Together these used 48 vCPU-minutes."]}}